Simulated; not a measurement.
{"compound": "Pr(C5HMe4)3", "formula": "C27H39Pr", "g_per_mol": 504.5, "ligands_with_charges_guessed_from_their_bond_lengths": {"C5HMe4": "Cc1c(C)c(C)[cH-]c1C, bound by 5 C"}, "crystal": "The start is a measured structure (at 163 K, Evans et al., 2006, doi:10.1021/ic061485g; COD 4333137). As it's used here, it's in R-3 and is made of molecules, with 2 C27H39Pr in a primitive cell.", "method": "Plane-wave PAW DFT in VASP 6.6.1, at 520 eV, without spin–orbit coupling. rev-vdW-DF2 relaxed the crystal, with its cell and in its starting symmetry unless a mode at Γ proved clearly unstable, and the free molecule. r²SCAN-D4, r²SCAN+rVV10 and, in all but the dearest crystals, PBE0-D4 are single points on those structures. The compound is taken to stay this crystal and to evaporate whole: melting, other crystal forms, the loss of a ligand and decomposition weren't calculated, so a value doesn't show that it can be sublimed. Each molecule is in a cube that keeps it over 9 Å from its images, with a dipole correction. The crystal's k-mesh is 2×2×2 for its energies, in a primitive cell of 10.5×10.5×10.5 Å, and repeats over at least 10.5 Å for its relaxation. PBE0's exact exchange is cut off at 7 Å in both phases. No larger or smaller molecule was tried in the vapour. Every method shares rev-vdW-DF2's harmonic vibrations. The crystal has no thermal expansion or disorder, which overstates the entropy of sublimation and the pressure. The gas is ideal, with one conformer and any mirror image. Above its melting point the real pressure is the liquid's, which is lower. The vibrations come from finite differences, of 0.015 Å in the gas and 0.015 Å in the crystal, in a cell of 134 atoms at one k-point, with Phonopy and no dipole–dipole correction. Imaginary modes count as real, and none as under 8 cm⁻¹. By our own approximation, each group that can turn has a weak further spring, so that its entropy tends to a free rotor's and doesn't grow without limit.", "known_errors": ["In a check against measurements, rev-vdW-DF2 met our marks for enthalpies and temperatures, but missed our mark for changes between like compounds. They're mostly halides, carbonyls, cyclopentadienyls and β-diketonates, with no amide or alkoxide. Some vibrations, single points and gases' shapes were redone after its first scores.", "On 69 measured crystals the enthalpy's mean error was 13% in rev-vdW-DF2, 13% in r²SCAN-D4, 19% in r²SCAN+rVV10 and 11% in PBE0-D4, with biases of +8%, +3%, +17% and +3%. Part of that is the measurements', as two of one compound differ by 13% on average, in the 39 that have several. In rev-vdW-DF2 the change between 92 like pairs was off by 14 kJ/mol (81% of its mean size), with the right sign in 40 of the 53 changes of 10 kJ/mol or more.", "On 29, the kelvins at which a measured pressure is reached were off by 8%, 12%, 8% and 12%, in that order of methods, and the pressures by a mean 1.0, 1.6, 1.0 and 1.7 powers of ten. For the 16 metal-organics, hypothetical packings included, log10 of the calculated pressure over the measured one averaged +1.2, +1.9, +0.1 and +2.4, and 9 M(acac)3's entropies of sublimation were 12 to 20% too high, which r²SCAN+rVV10's high enthalpies offset.", "Hypothetical packings were off by 24% in 25 enthalpies and 15% in 6 temperatures, in rev-vdW-DF2. The worst temperature, ZrBr4's, was off by -44%.", "A second DFT program, our DFT code, repeated 44 early crystals' static energies on the same structures. It differed by a mean 1.5% in r²SCAN+rVV10, but was always lower in rev-vdW-DF2: by 4 to 7% for compounds with carbon, and by up to 18% for halides.", "In small crystals, 680 eV (six tested) or finer grids (five) moved the static energies by 0.6% at most. Another 3 Å on the least vacuum and the mesh's least repeat (eleven) moved them by up to 0.3%, or 2% in SbI3. A larger cell for the vibrations moved six crystals' entropies by up to 1.6%, and their lowest optical modes by up to 7%, but in 39 whose first cell had forces of over 0.04 eV/Å it moved the entropy by up to 6%, and in 17 of those a low mode by 10 to 58%. ", "For a random 30 early molecules of over 35 atoms, a longer search of the gas's shapes, from another seed, gained at most 0.6 kJ/mol (0.3% of the static energy). "], "spin": {"net_unpaired_electrons": "0", "about": "No other spin of the crystal's own molecule was calculated. The 4f shell of Pr is held in the core, and isn't counted."}, "sublimation": [{"change": "Pr(C5HMe4)3, crystal → Pr(C5HMe4)3, gas", "static_energy_kJ_per_mol": {"rev-vdW-DF2": 154.0, "r²SCAN-D4": 134.6, "r²SCAN+rVV10": 160.3, "PBE0-D4": 125.0, "range": "35.3 kJ/mol, 25% of their mean size"}, "enthalpy_at_298_K_kJ_per_mol": {"rev-vdW-DF2": 149.8, "r²SCAN-D4": 130.3, "r²SCAN+rVV10": 156.0, "PBE0-D4": 120.7, "range": "35.3 kJ/mol, 25% of their mean size"}, "entropy_at_298_K_and_1_bar_J_per_mol_K": 239, "zero_point_change_kJ_per_mol": -3.6}], "vapour_pressure_over_the_crystal": {"°C": [25, 200, 250, 300], "log10_Pa": {"r²SCAN-D4": [-5.4, 3.0, 4.3, 5.4], "r²SCAN+rVV10": [-9.9, 0.1, 1.8, 3.1], "PBE0-D4": [-3.7, 4.0, 5.3, 6.3]}, "K_at_which_it_is_133_Pa_(1_Torr)": {"rev-vdW-DF2": 514, "r²SCAN-D4": 446, "r²SCAN+rVV10": 536, "PBE0-D4": 412, "range": "124 K, 26% of their mean size"}}, "parts_of_the_first_static_energy_kJ_per_mol": {"parting_the_rigid_molecules_in_rev-vdW-DF2": 157.9, "their_relaxing_in_the_gas_in_rev-vdW-DF2": -3.9, "the_D4_term_of_r²SCAN-D4": 91.0, "the_D4_term_of_PBE0-D4": 144.3}, "in_rev-vdW-DF2": {"mean_bonds_Å": {"measured": {"Pr–C": 2.802}, "relaxed_crystal": {"Pr–C": 2.816}, "gas": {"Pr–C": 2.816}}, "crystal": {"density_g_per_cm3": 1.456, "short_contacts_between_molecules_Å": {"C···H": 2.68, "H···H": 2.21, "C···C": 3.58}, "lowest_optical_modes_at_Γ_cm-1": "32 42 44 44 45 47 47 57 57 61 66 66", "space_group": "R-3", "hall_symbol": "-R 3", "cell_Å_and_degrees": [15.584, 15.584, 16.419, 90.0, 90.0, 120.0], "fractional_sites": "Pr 0.0000 0.0000 0.7520; C 0.1600 0.9735 0.5934; C 0.4902 0.6392 0.5758; C 0.9909 0.7634 0.6545; C 0.3243 0.4312 0.5154; C 0.1775 0.0022 0.7513; C 0.1291 0.9459 0.6807; C 0.1282 0.9456 0.8215; C 0.0508 0.8517 0.7077; C 0.0502 0.8517 0.7943; H 0.2127 0.0532 0.5869; H 0.1966 0.9338 0.5688; H 0.0963 0.9549 0.5528; H 0.5604 0.7098 0.5813; H 0.4339 0.6468 0.6115; H 0.8328 0.2479 0.2732; H 0.9915 0.7843 0.5903; H 0.0201 0.7118 0.6559; H 0.9130 0.7201 0.6741; H 0.3673 0.3945 0.5309; H 0.3051 0.4529 0.5736; H 0.2547 0.3748 0.4869; H 0.2419 0.0765 0.7521"}, "gas": {"Pr(C5HMe4)3": {"search": "The learned potential OrbMol-v2 relaxed 32 shaken starts, with any groups turned, and no other isomer tried. DFT relaxed the shape that it has in the crystal's start, and the potential's lowest. They ended within 0.3 kJ/mol.", "ligand_atoms_at_bonding_distance": "Pr has 15 C", "dipole_D": 0.03, "symmetry_within_0.3_Å": {"symmetry_number": 3}, "lowest_modes_cm-1": "36 36 47 58 73 73 75 77 83 83 94 94", "structure_Å": "Pr 0.000 0.000 0.000; C -0.335 -2.598 2.667; C -0.975 2.537 2.567; C 2.896 -2.261 -0.692; C 2.256 2.874 -0.793; C -1.601 -2.843 -1.825; C -2.240 2.292 -1.925; C -3.144 -1.977 1.382; C -3.539 1.198 1.320; C 3.023 -1.192 2.268; C 2.627 1.983 2.206; C 0.714 -1.593 -3.557; C 0.319 1.582 -3.619; C -0.290 0.017 2.736; C 2.496 0.289 -1.121; C -2.206 -0.306 -1.615; C -0.858 -1.225 2.349; C -1.144 1.067 2.305; C 2.641 -0.841 -0.272; C 2.356 1.451 -0.317; C -1.355 -1.372 -2.010; C -1.640 0.920 -2.054; C -2.109 -0.946 1.715; C -2.284 0.465 1.688; C 2.644 -0.367 1.076; C 2.468 1.045 1.049; C -0.272 -0.804 -2.750; C -0.447 0.607 -2.777; H 0.631 -2.543 3.187; H -1.033 -3.148 3.323; H -0.195 -3.230 1.770; H -0.027 2.740 3.084; H -0.989 3.149 1.645; H -1.789 2.925 3.204; H 2.874 -2.361 -1.786; H 3.886 -2.608 -0.348; H 2.160 -2.977 -0.278; H 2.216 2.923 -1.889; H 1.365 3.402 -0.403; H 3.130 3.465 -0.467; H -2.518 -3.021 -1.246; H -1.719 -3.353 -2.797; H -0.773 -3.362 -1.305; H -3.175 2.262 -1.349; H -1.567 3.017 -1.429; H -2.475 2.720 -2.915; H -2.692 -2.936 1.085; H -3.784 -2.184 2.260; H -3.816 -1.659 0.570; H -4.215 1.276 2.193; H -3.335 2.226 0.985; H -4.108 0.693 0.525; H 2.711 -2.242 2.160; H 4.120 -1.198 2.405; H 2.590 -0.810 3.205; H 3.690 2.263 2.338; H 2.069 2.920 2.059; H 2.297 1.542 3.159; H 0.945 -2.565 -3.094; H 0.310 -1.808 -4.564; H 1.665 -1.060 -3.707; H -0.121 1.652 -4.632; H 0.302 2.597 -3.195; H 1.372 1.292 -3.753; H 0.648 0.145 3.273; H 2.491 0.267 -2.209; H -3.139 -0.412 -1.065"}}}, "run_times": ["r²SCAN single point on a molecule, to choose its spin, in VASP (67 atoms): 52 s on 32 vCPUs (AMD EPYC).", "rev-vdW-DF2 relaxation of a crystal and its cell in VASP (134 atoms): 513 s on 16 vCPUs (AMD EPYC).", "rev-vdW-DF2 force constants of a crystal by finite differences in VASP (134 atoms): 4,898 s on 16 vCPUs (AMD EPYC).", "phonons and free energies from the force constants, in Phonopy (134 atoms): 7 s on 4 vCPUs (Intel Xeon).", "single points on a crystal, up to r²SCAN+rVV10, in VASP (134 atoms): 716 s on 16 vCPUs (AMD EPYC).", "single points on a crystal, up to PBE0, in VASP (134 atoms): 4,019 s on 16 vCPUs (AMD EPYC).", "rev-vdW-DF2 single point on a molecule in its crystal's shape, in VASP (67 atoms): 232 s on 32 vCPUs (Intel Xeon).", "a search of a molecule's shapes, with the learned potential OrbMol-v2 (67 atoms): 469 s on 8 vCPUs (AMD EPYC).", "rev-vdW-DF2 relaxation of a molecule in VASP, 2 runs (67 atoms): 554 to 1,054 s each on 32 vCPUs (AMD EPYC).", "rev-vdW-DF2 force constants of a molecule by finite differences in VASP, 3 runs (67 atoms): 1,012 to 1,153 s each on 32 vCPUs (AMD EPYC, Intel Xeon).", "single points on a molecule, up to r²SCAN+rVV10, in VASP (67 atoms): 312 s on 32 vCPUs (AMD EPYC).", "single points on a molecule, up to PBE0, in VASP (67 atoms): 294 s on 32 vCPUs (AMD EPYC)."]}